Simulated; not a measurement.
{"title": "W dissolved in NbC", "series": ["Guests in NbC, between the sites", "Guests in NbC, on the Nb site", "W in conducting carbides, between the sites", "W in conducting carbides, on a metal's site"], "method": "Plane-wave PAW DFT in our DFT code, in a neutral periodic cell of the ideal crystal, of fixed size, at 0 K, with no zero-point energy or spin–orbit coupling. The learned potential PET-OMat-S 1.0 proposed starting structures, and gives none of the values. r²SCAN relaxed them with quicker settings: a 2×2×2 k-mesh, a smearing of 0.2 eV, coarser grids, larger cores for a host's late metals, and plane waves that fade out around 390 eV. r²SCAN's energies are single points at those structures, on a 5×5×5 mesh (interpolated from a coarser one) with that cutoff at 390 eV and a search for lower electronic and magnetic states, and are extrapolated from a smearing of 0.1 eV to none. PBEsol, RPBE and optB86b-vdW gave single points on the coarse mesh, with spin only where r²SCAN has moments and with those structures stretched to each one's own lattice, and take r²SCAN's correction for the mesh.", "definitions": "A solution energy is that of putting one guest atom in the crystal, and is positive where that costs energy. The guest comes from body-centred cubic W. A removed host atom goes to a reservoir at either of two limits. Each is where the host meets that pure element (body-centred cubic Nb; diamond) or, if that comes first, where the other element's vacancies cost nothing. Each method has its own limits, which are named as in r²SCAN. These are outer bounds, which ignore antisites, the host's other compounds and any that the guest would form. A relaxation volume is by how much the defect would swell a free crystal, from the cell's pressure. The strain energy is roughly what that swelling would take off the solution energy, and hasn't been taken off. A route's highest saddle includes the making of any vacancy, and so is its activation energy in equilibrium, along its easiest direction. Routes and sites that aren't listed aren't compared, and may be lower.", "known_errors": "These solution energies haven't been checked against measurements. Interstitials' barriers in compounds haven't been checked against measurements. In compounds, activation energies were on average 51% off the measured ones, and 9 of 10 were too high. That misses our mark for the values. In tests, a final mesh 1.6 times as dense moved 9 solution energies by 0.03 eV on average (0.9% of their size, and 0.06 eV at most). Cells of twice the size moved 15 solution energies by 0.05 eV on average (1.4% of their size, and 0.19 eV at most). VASP in our DFT code's place moved 9 solution energies by 0.01 eV on average (0.3% of their size, and 0.03 eV at most).", "doubts": ["Some of these results are doubtful; see the notes after them."], "host": {"name": "NbC", "structure": "rock salt", "space_group": "Fm-3m (225)", "r²SCAN lattice constants, Å": [4.482, 4.482, 4.482], "r²SCAN bulk modulus, GPa": 311, "supercell": "128 sites, at least 12.68 Å from their images", "formation energy, eV per atom": {"r²SCAN": -0.69, "PBEsol": -0.63, "RPBE": -0.61, "optB86b-vdW": -0.65}, "r²SCAN mean Bader charges, e": {"Nb": 1.85, "C": -1.85}, "r²SCAN chemical potentials, in eV from the pure elements'": {"Nb-rich (where C vacancies cost nothing)": {"Nb": -1.32, "C": -0.06}, "C-rich": {"Nb": -1.38, "C": 0.0}}}, "sites": {"on the Nb site": {"solution energy, eV": {"against pure Nb": {"r²SCAN": 1.75, "PBEsol": 1.54, "RPBE": 1.57, "optB86b-vdW": 1.58}, "Nb-rich (where C vacancies cost nothing)": {"r²SCAN": 0.43, "optB86b-vdW": 0.4}, "C-rich": {"r²SCAN": 0.37, "optB86b-vdW": 0.28}}, "agreement": "r²SCAN, PBEsol, RPBE and optB86b-vdW put its value against pure Nb from 1.54 to 1.75 eV, a spread of 12% of r²SCAN's value.", "in r²SCAN": {"guest's nearest atoms' distances, Å": {"C": [2.15, 2.16, 2.19, 2.23, 2.27, 2.28]}, "guest's Bader charge, e": 1.69, "guest's Bader volume, Å³": 11.7, "guest's moment, μB": 0.0, "relaxation volume, Å³": -1.9, "those distances in the perfect crystal, Å": {"C": [2.24, 2.24, 2.24, 2.24, 2.24, 2.24]}, "guest's distance from the site, Å": 0.1, "largest move of a host atom, Å": 0.05, "strain energy of the fixed cell, eV": 0.0, "atoms around the guest (x y z from it, Å)": "C 0.02 -2.15 -0.07; C 0.02 0.07 2.16; C -2.19 0.07 -0.07; C 2.23 0.07 -0.07; C 0.02 0.07 -2.27; C 0.02 2.28 -0.07; Nb 0.00 -2.15 2.17; Nb -2.20 0.05 2.16; Nb 2.26 -2.14 -0.07; Nb -2.23 -2.19 -0.07; Nb 2.25 0.09 2.17; Nb 0.03 2.30 2.17; Nb 0.03 -2.18 -2.31; Nb -2.23 0.09 -2.30; Nb 2.25 2.28 -0.07; Nb -2.21 2.34 -0.07; Nb 2.27 0.06 -2.32; Nb 0.01 2.33 -2.31"}}, "added, as an interstitial": {"solution energy, eV": {"r²SCAN": 10.14, "PBEsol": 10.41, "RPBE": 9.87, "optB86b-vdW": 10.18}, "agreement": "r²SCAN, PBEsol, RPBE and optB86b-vdW put it from 9.87 to 10.41 eV, a spread of 5% of r²SCAN's value.", "in r²SCAN": {"form": "The guest lies off the sites, 1.31 Å from the nearest. Empty or shared site: Nb (1.3 Å from the guest). An atom of Nb (2.3 Å from the guest) lies off the sites, 2.03 Å from an atom of C.", "guest's nearest atoms' distances, Å": {"C": [1.98, 1.98, 1.98, 2.49], "Nb": [2.28, 2.56]}, "guest's Bader charge, e": 0.92, "guest's Bader volume, Å³": 12.1, "guest's moment, μB": 0.0, "relaxation volume, Å³": 27.1, "atoms around the guest (x y z from it, Å)": "C 1.70 -0.73 0.70; C -0.73 1.70 0.70; C -0.73 -0.73 -1.70; Nb -1.32 -1.32 1.30; C 1.43 1.43 -1.45; Nb 1.71 1.71 0.86; Nb 1.70 -0.89 -1.71; Nb -0.89 1.70 -1.71; C -0.79 -0.79 3.19; C -3.20 -0.79 0.77; C -0.79 -3.20 0.77; Nb -0.76 1.47 2.99; Nb 1.47 -0.76 2.99; Nb 1.47 -3.01 0.74; Nb -3.01 1.47 0.74; Nb -3.01 -0.75 -1.50; Nb -0.75 -3.01 -1.50", "strain energy of the fixed cell, eV": 0.49}}}, "compared": {"Nb-rich (where C vacancies cost nothing)": {"lowest of these sites": {"r²SCAN": "Nb site", "optB86b-vdW": "Nb site"}, "each route's highest saddle over the guest on its lowest site, eV": {"as an interstitial": {"r²SCAN": 10.11, "optB86b-vdW": 10.12}, "by Nb vacancies": {"r²SCAN": 7.51, "optB86b-vdW": 8.13}}, "lowest of these routes": {"r²SCAN": "by Nb vacancies", "optB86b-vdW": "by Nb vacancies"}}, "C-rich": {"lowest of these sites": {"r²SCAN": "Nb site", "optB86b-vdW": "Nb site"}, "each route's highest saddle over the guest on its lowest site, eV": {"as an interstitial": {"r²SCAN": 10.17, "optB86b-vdW": 10.24}, "by Nb vacancies": {"r²SCAN": 7.45, "optB86b-vdW": 8.01}}, "lowest of these routes": {"r²SCAN": "by Nb vacancies", "optB86b-vdW": "by Nb vacancies"}}}, "notes_on_the_results": {"doubts": ["In PBEsol and RPBE, unlike r²SCAN, this ideal crystal would gain by forming vacancies or its elements at any chemical potentials, so they have no values at the limits. In PBEsol that may come only from a slight distortion of the perfect supercell.", "The route as an interstitial has doubts, which its own record lists.", "The route by Nb vacancies has doubts, which its own record lists."]}, "run_times": ["r²SCAN relaxation of the perfect supercell, in our DFT code (128 atoms): 99 s on 16 vCPUs (AMD EPYC).", "r²SCAN single points at the full cutoff, on the fine mesh with a search for lower electronic states, and on the coarse mesh, in our DFT code, 5 runs (128 to 129 atoms): 426 to 1,959 s each on 16 vCPUs (AMD EPYC, Intel Xeon).", "single points in PBEsol, RPBE, optB86b-vdW, in our DFT code, 3 runs (128 to 129 atoms): 96 to 894 s each on 8 vCPUs (AMD EPYC, Intel Xeon).", "relaxations of a reference crystal or molecule in each functional, in our DFT code, 8 runs (1 to 8 atoms): 4 to 11 s each on 8 vCPUs (AMD EPYC).", "a search for single sites' forms with the learned potential PET-OMat-S 1.0, which only proposes structures (128 atoms): 51 s on 4 vCPUs (AMD EPYC).", "r²SCAN relaxations of one site, in our DFT code (128 atoms): 193 s on 8 vCPUs (AMD EPYC).", "a search for forms and paths with the learned potential PET-OMat-S 1.0, which only proposes structures (129 atoms): 1,294 s on 8 vCPUs (AMD EPYC).", "a stretch of the search for the lowest path, which is many r²SCAN relaxations and elastic bands, in our DFT code (129 atoms): 2,170 s on 16 vCPUs (AMD EPYC).", "single points in HSE06, in our DFT code (129 atoms): 1,286 s on 32 vCPUs (Intel Xeon)."]}